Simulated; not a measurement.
{"formula": "Rb2ZrBr2Cl4", "space_group": "I4/mmm", "property": "band gap", "method": {"name": "HSE06, without phonons or spin–orbit coupling, but for the values that name the coupling", "program": "dft"}, "notes": ["The change that spin–orbit coupling makes to the gap is from HSE06 made self-consistent with it."], "values": {"band_gap_eV": 4.25, "gap_type": "direct", "valence_top_at": "Γ", "conduction_bottom_at": "Γ", "least_direct_gap_eV": 4.25, "band_gap_with_spin_orbit_eV": 4.12, "least_direct_gap_with_spin_orbit_eV": 4.12}, "measured": ["Measured on Rb2ZrCl4Br2 (alloy, Fm-3m): optical gap 3.78 eV (optical band gap)."], "structure": {"cell": {"a": 7.214, "c": 10.352}, "sites": [["Rb", "4d", 0, 0.5, 0.25], ["Zr", "2a", 0, 0, 0], ["Br", "4e", 0, 0, 0.2545], ["Cl", "8h", 0.2415, 0.2415, 0]], "relaxed_in": "r²SCAN+rVV10", "starting_structure": "a calculated one from the Alexandria database"}, "ground_state": {"method": "r²SCAN+rVV10", "program": "dft", "energy_above_hull_meV_per_atom": 3, "band_gap_eV": 3.44, "magnetic_order": "none"}, "notes_on_the_results": {"notes": ["The remaining notes are on the crystal's structure and ground state.", "The crystal's relaxation began in space group C2/m with 9 atoms in the primitive cell, and ended within 0.03 Å of the higher symmetry of space group I4/mmm."], "on_the_method": {"known_error": "In our tests on ten ionic halides to which it gave 4 to 6 eV, HSE06 was 1.1 to 2.6 eV narrower than the measured band gap."}}, "run_times": {"this_property": ["HSE06 single point with band energies (9 atoms, 24 k-points, bands at 4 k-points): 14 s on 16 vCPUs (Intel Xeon).", "r²SCAN+SOC single point with band energies (9 atoms, 24 k-points, with a search for the band edges over many further k-points): 16 s on 16 vCPUs (Intel Xeon).", "HSE06+SOC single point (9 atoms, 24 k-points): 46 s on 16 vCPUs (Intel Xeon).", "r²SCAN single point, 2 runs (9 atoms): 8 s (48 k-points) and 12 s (5×5×5 k-mesh) on 4 vCPUs (Intel Xeon).", "r²SCAN single point with band energies (9 atoms, 48 k-points, bands at 88 k-points): 5 s on 16 vCPUs (Intel Xeon).", "r²SCAN single point with band energies (9 atoms, 48 k-points, bands at 5 k-points): 11 s on 4 vCPUs (Intel Xeon).", "Together these used 24 vCPU-minutes."]}}